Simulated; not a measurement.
{"material": "amorphous Y₀.₉Al₀.₁O₁.₅ on Si", "family": "amorphous insulators on silicon, germanium and other cubic channels", "design": {"channel": "Si", "host": "Y", "guest": "Al", "share": 0.1, "nitrogen": 0}, "what": "one cell of amorphous Y₀.₉Al₀.₁O₁.₅", "formula": "Al4Y36O60", "method": "Quenched from the melt with the learned potential PET-MAD, which also gave the vibrations, and relaxed with its cell in r²SCAN (our DFT code). The gap with vibrations is from one snapshot, so its difference from the gap at rest is noisy. A gap is at Γ. It passes over one filled level for every 20 anions, and up to as many empty ones that are spread over fewer than ten atoms. The optical permittivity is from r²SCAN in VASP.", "check_against_measurements": {"summary": "This method failed its check, against internal photoemission from one group on 12 channels and photoemission from seven groups on silicon. Between channels, a change in the insulator's conduction edge over the channel's valence edge was 0.68 eV off (root mean square), where 0.5 was allowed and predicting no change gives 0.70. A change of insulator was 0.69 eV off for electrons, against 0.64, and 0.87 for holes, against 0.92. Without silica, both were about twice as far off as predicting no change. Against internal photoemission, the conduction edges of insulators other than silica lay 0.5 eV too low on silicon, on average, and 0.5 eV too high on germanium. Barriers for holes were 0.7 eV too high on average, and Al₂O₃'s and HfO₂'s on silicon 0.9 to 2.3 eV too high. Nine of the alloy channels weren't compared, SiGe among them. The channel's gap, which the barrier for electrons subtracts, is unchecked, as are the density, the permittivity and the bonds.", "properties": {}}, "caveats": ["By our own rule, a cell is partly crystallised if its cations' strongest Bragg peak is over half a perfect crystal's. Glassy ones have 0.15 to 0.4 of it, and some lie between.", "The hybrid's gaps of these glasses can miss those of real films by about 2 eV either way. Silica's is 9.9 eV against a measured 8.9 (Afanas'ev and Stesmans, 2000)."], "quench_ps": 14.1, "partly_crystallised": true, "density_g_cm3": 4.691, "optical_permittivity_zz": 3.63, "gap_ev": {"r2scan": 3.951, "hse06": 4.947, "dielectric_dependent_pbe0": 5.906, "dielectric_dependent_pbe0_with_vibrations": 5.79}, "cations": {"Al": {"anions_around": 4.25, "median_bond_angstrom": 1.774}, "Y": {"anions_around": 6.056, "median_bond_angstrom": 2.276}}, "largest_force_left_ev_angstrom": 0.028, "structure_from_learned_potential": {"lattice_angstrom": [[11.462, 0.0, 0.0], [0.0, 11.462, 0.0], [0.0, 0.0, 11.462]], "sites_fractional": [["Y", 0.4538, 0.526, 0.0278], ["Y", 0.2519, 0.8035, 0.674], ["O", 0.5769, 0.3129, 0.3666], ["Al", 0.1218, 0.2483, 0.0233], ["Y", 0.8889, 0.8243, 0.1459], ["O", 0.5512, 0.6561, 0.3784], ["Y", 0.578, 0.1565, 0.655], ["Y", 0.5668, 0.1134, 0.3407], ["O", 0.2717, 0.6199, 0.6153], ["O", 0.396, 0.4595, 0.4793], ["Y", 0.3544, 0.0755, 0.8394], ["O", 0.138, 0.1725, 0.1557], ["Y", 0.0927, 0.1937, 0.3451], ["Y", 0.3709, 0.6678, 0.4446], ["O", 0.3764, 0.1701, 0.331], ["O", 0.1952, 0.907, 0.1201], ["O", 0.9153, 0.2626, 0.3302], ["Y", 0.7098, 0.9675, 0.8236], ["O", 0.1971, 0.3791, 0.3121], ["O", 0.7757, 0.3689, 0.1376], ["Y", 0.6725, 0.7219, 0.9946], ["Y", 0.141, 0.211, 0.7041], ["Y", 0.8722, 0.211, 0.8376], ["O", 0.2963, 0.8864, 0.8702], ["O", 0.6361, 0.9078, 0.9915], ["O", 0.1869, 0.4025, 0.7062], ["O", 0.979, 0.5121, 0.1869], ["O", 0.795, 0.6494, 0.4336], ["Y", 0.6189, 0.4628, 0.4919], ["O", 0.1959, 0.6193, 0.3596], ["Y", 0.5314, 0.8199, 0.243], ["O", 0.4866, 0.0583, 0.5198], ["Al", 0.6398, 0.3579, 0.2187], ["O", 0.982, 0.7971, 0.3072], ["Al", 0.5349, 0.9115, 0.5312], ["Y", 0.1987, 0.4971, 0.8771], ["Y", 0.1591, 0.5195, 0.1889], ["Y", 0.1002, 0.9647, 0.9062], ["O", 0.3874, 0.1144, 0.0178], ["Y", 0.7343, 0.7363, 0.6265], ["O", 0.9687, 0.2801, 0.6773], ["O", 0.7632, 0.1186, 0.9653], ["Y", 0.1839, 0.4628, 0.495], ["Y", 0.38, 0.3959, 0.6719], ["Y", 0.5752, 0.082, 0.0374], ["Y", 0.3018, 0.0886, 0.5066], ["O", 0.6246, 0.5817, 0.649], ["O", 0.4968, 0.4065, 0.1653], ["O", 0.0815, 0.8258, 0.7692], ["O", 0.9921, 0.0631, 0.7803], ["O", 0.9601, 0.8734, 0.9792], ["O", 0.3637, 0.2058, 0.6895], ["O", 0.9676, 0.2716, 0.0047], ["O", 0.7957, 0.4, 0.5287], ["O", 0.6953, 0.4902, 0.3008], ["O", 0.1751, 0.1649, 0.8993], ["O", 0.8393, 0.999, 0.2148], ["Y", 0.8815, 0.4469, 0.3411], ["Y", 0.8503, 0.2164, 0.5333], ["O", 0.9718, 0.0763, 0.4772], ["O", 0.7109, 0.7404, 0.2026], ["Y", 0.9401, 0.7206, 0.8511], ["O", 0.808, 0.4036, 0.8272], ["O", 0.8743, 0.856, 0.5492], ["O", 0.2118, 0.0202, 0.6658], ["O", 0.6267, 0.9012, 0.6519], ["Y", 0.3919, 0.3517, 0.3172], ["Y", 0.0218, 0.9554, 0.6199], ["O", 0.5448, 0.0765, 0.827], ["O", 0.6274, 0.5404, 0.9618], ["O", 0.0052, 0.5039, 0.4915], ["O", 0.4108, 0.4673, 0.8457], ["O", 0.4014, 0.8351, 0.5445], ["O", 0.9053, 0.6531, 0.6666], ["O", 0.6448, 0.1966, 0.1812], ["O", 0.6177, 0.9023, 0.3995], ["O", 0.5666, 0.3459, 0.6512], ["O", 0.4918, 0.9975, 0.197], ["Y", 0.3003, 0.0644, 0.1795], ["Y", 0.1687, 0.8417, 0.3192], ["O", 0.1865, 0.2461, 0.5111], ["O", 0.1856, 0.3888, 0.0297], ["O", 0.3493, 0.7865, 0.2785], ["O", 0.7584, 0.1352, 0.7032], ["Y", 0.9302, 0.4666, 0.6798], ["O", 0.0156, 0.538, 0.864], ["Y", 0.9794, 0.6993, 0.4818], ["Y", 0.3186, 0.7925, 0.0387], ["Y", 0.8386, 0.1812, 0.1382], ["Al", 0.694, 0.6428, 0.3206], ["O", 0.7155, 0.1126, 0.4602], ["O", 0.7561, 0.7767, 0.818], ["O", 0.1314, 0.8229, 0.5186], ["O", 0.8539, 0.6622, 0.0195], ["Y", 0.8173, 0.9631, 0.4009], ["O", 0.4888, 0.7118, 0.0725], ["O", 0.1979, 0.0246, 0.3563], ["Y", 0.6314, 0.4641, 0.7922], ["Y", 0.8819, 0.4706, 0.0169], ["O", 0.2599, 0.6134, 0.03]]}, "structure_after_r2scan": {"lattice_angstrom": [[11.832, -0.052, 0.079], [-0.052, 11.677, 0.047], [0.079, 0.047, 10.938]], "sites_fractional": [["Y", 0.4519, 0.5324, 0.0278], ["Y", 0.2484, 0.806, 0.6763], ["O", 0.572, 0.3131, 0.3715], ["Al", 0.1191, 0.2506, 0.0223], ["Y", 0.8835, 0.824, 0.1518], ["O", 0.5528, 0.6626, 0.3866], ["Y", 0.5857, 0.1563, 0.6463], ["Y", 0.5601, 0.114, 0.3393], ["O", 0.2612, 0.6232, 0.6266], ["O", 0.3953, 0.4633, 0.4853], ["Y", 0.3559, 0.0725, 0.8334], ["O", 0.1467, 0.1778, 0.1584], ["Y", 0.089, 0.1901, 0.3483], ["Y", 0.3706, 0.6651, 0.4462], ["O", 0.3793, 0.1724, 0.3311], ["O", 0.2023, 0.916, 0.112], ["O", 0.9179, 0.2651, 0.3322], ["Y", 0.7118, 0.9671, 0.8205], ["O", 0.2051, 0.3836, 0.312], ["O", 0.778, 0.3687, 0.1489], ["Y", 0.6744, 0.7207, 0.9907], ["Y", 0.134, 0.2101, 0.7065], ["Y", 0.8736, 0.2073, 0.84], ["O", 0.2978, 0.8863, 0.8665], ["O", 0.638, 0.9067, 0.997], ["O", 0.1964, 0.395, 0.7067], ["O", 0.9817, 0.5082, 0.1862], ["O", 0.798, 0.6537, 0.4268], ["Y", 0.617, 0.4604, 0.4961], ["O", 0.2031, 0.6172, 0.3603], ["Y", 0.5324, 0.8245, 0.2346], ["O", 0.483, 0.0497, 0.5253], ["Al", 0.636, 0.3599, 0.2194], ["O", 0.0008, 0.7837, 0.2908], ["Al", 0.5315, 0.9065, 0.5327], ["Y", 0.1929, 0.5083, 0.8647], ["Y", 0.1574, 0.5184, 0.1869], ["Y", 0.1039, 0.9643, 0.912], ["O", 0.3947, 0.1252, 0.0118], ["Y", 0.7393, 0.7322, 0.6238], ["O", 0.9689, 0.287, 0.6759], ["O", 0.7612, 0.1156, 0.9681], ["Y", 0.1809, 0.4667, 0.4995], ["Y", 0.383, 0.3834, 0.6771], ["Y", 0.5748, 0.0813, 0.0321], ["Y", 0.3041, 0.0929, 0.5088], ["O", 0.6462, 0.5718, 0.6598], ["O", 0.498, 0.4081, 0.1645], ["O", 0.082, 0.8284, 0.7719], ["O", 0.9942, 0.0658, 0.7804], ["O", 0.9648, 0.8716, 0.9861], ["O", 0.3666, 0.1996, 0.6822], ["O", 0.9673, 0.262, 0.0107], ["O", 0.792, 0.3985, 0.5272], ["O", 0.6878, 0.4942, 0.3022], ["O", 0.1766, 0.1607, 0.9026], ["O", 0.837, 0.9984, 0.225], ["Y", 0.8733, 0.4466, 0.3363], ["Y", 0.8511, 0.2185, 0.5312], ["O", 0.963, 0.077, 0.4772], ["O", 0.7052, 0.7421, 0.1997], ["Y", 0.9421, 0.7231, 0.8517], ["O", 0.8063, 0.3966, 0.8359], ["O", 0.8791, 0.8547, 0.5471], ["O", 0.2081, 0.021, 0.668], ["O", 0.6348, 0.8939, 0.6439], ["Y", 0.3911, 0.3522, 0.3194], ["Y", 0.025, 0.9549, 0.615], ["O", 0.5461, 0.0696, 0.8204], ["O", 0.6244, 0.5432, 0.968], ["O", 0.0045, 0.5048, 0.4879], ["O", 0.4186, 0.4647, 0.8475], ["O", 0.4039, 0.8275, 0.5486], ["O", 0.9047, 0.6529, 0.6647], ["O", 0.6408, 0.2005, 0.1775], ["O", 0.6133, 0.91, 0.3936], ["O", 0.5659, 0.3417, 0.6552], ["O", 0.4854, 0.9992, 0.1947], ["Y", 0.3015, 0.0714, 0.175], ["Y", 0.1746, 0.8439, 0.3138], ["O", 0.1847, 0.241, 0.5107], ["O", 0.1718, 0.393, 0.0187], ["O", 0.3513, 0.7851, 0.2688], ["O", 0.7602, 0.134, 0.7032], ["Y", 0.9136, 0.4682, 0.6755], ["O", 0.013, 0.5396, 0.8606], ["Y", 0.9815, 0.6988, 0.475], ["Y", 0.3213, 0.7909, 0.0409], ["Y", 0.8315, 0.181, 0.1467], ["Al", 0.6891, 0.6442, 0.3212], ["O", 0.7064, 0.1229, 0.4643], ["O", 0.7658, 0.7843, 0.8177], ["O", 0.1296, 0.822, 0.5152], ["O", 0.8509, 0.6585, 0.0202], ["Y", 0.7996, 0.9686, 0.4157], ["O", 0.4887, 0.7169, 0.0621], ["O", 0.1983, 0.0255, 0.3583], ["Y", 0.6325, 0.4511, 0.8037], ["Y", 0.8862, 0.4711, 0.0165], ["O", 0.2625, 0.6139, 0.0273]]}, "run_times": ["r²SCAN and HSE06 on the channel's crystal in our DFT code (8 atoms): 26 s on 16 vCPUs (Intel Xeon).", "melt, quench and vibrations of the glass with PET-MAD, 6 runs (100 atoms): 1,407 to 1,757 s each on 4 vCPUs (AMD EPYC).", "r²SCAN relaxation of the glass in our DFT code, 6 runs (100 atoms): 154 to 314 s each on 16 vCPUs (AMD EPYC).", "levels of the glass in our DFT code, once with HSE06 and twice with dielectric-dependent PBE0, 6 runs (100 atoms): 286 to 358 s each on 16 vCPUs (AMD EPYC, Intel Xeon).", "melt and quench of the insulator on the channel with PET-MAD, 10 runs (214 atoms): 982 to 1,627 s each on 16 vCPUs (AMD EPYC).", "r²SCAN relaxation of the stack in our DFT code, 10 runs (214 atoms): 129 to 300 s each on 16 vCPUs (AMD EPYC, Intel Xeon)."]}